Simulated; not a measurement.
{"formula": "Rb2HfBr2F4", "space_group": "I4/mmm", "property": "Bader charges", "method": {"name": "r²SCAN+rVV10, with Bader's analysis of the density", "program": "our DFT code", "known_error": "In our tests on over 100 crystals, our DFT code's and VASP's mean charges of an element differed by 0.01 e in the median, and by about 0.3 e at most, in perchlorates, where our DFT code's match a calculation with all the electrons."}, "notes": ["A Bader charge is not an oxidation state: in a salt it's usually smaller, and in an alloy it also counts how the atoms share the space.", "Our own script averages the atoms' charges, and gives any maximum of the density on a bond between two like atoms of a non-metal or metalloid to those atoms.", "The values leave out spin–orbit coupling.", "The remaining notes are on the crystal's structure and ground state.", "The gap of a halide in r²SCAN+rVV10 is typically 25 to 35% too narrow, by our tests.", "With spin–orbit coupling a gap in r²SCAN+rVV10 is usually too narrow, so it needn't be nearer the real one than the gap without."], "structure": {"cell": {"a": 7.139, "c": 9.15}, "sites": [["Rb", "4d", 0, 0.5, 0.25], ["Hf", "2a", 0, 0, 0], ["Br", "4e", 0, 0, 0.2904], ["F", "8i", 0.2776, 0, 0]], "relaxed_in": "r²SCAN+rVV10", "starting_structure": "a calculated one, made by putting other elements into a structure from the Materials Project or the Crystallography Open Database and relaxing it with the learned potential PET-OMat"}, "values": {"mean_charges_e": {"Rb": 0.9, "Hf": 2.74, "Br": -0.7, "F": -0.78}, "mean_basin_volumes_Å3": {"Rb": 27.5, "Hf": 10.6, "Br": 44.4, "F": 17.8}}, "ground_state": {"method": "r²SCAN+rVV10", "program": "our DFT code", "energy_above_hull_meV_per_atom": 61, "magnetic_order": "none"}, "notes_on_the_results": {"notes": ["The basins leave out 3% of the cell, where the density is under 0.001 electrons per bohr³."]}, "run_times": {"this_property": ["Our DFT code, r²SCAN+rVV10 single point with Bader charges (9 atoms, 192 k-points): 13 s on 4 vCPUs (AMD EPYC)."]}}